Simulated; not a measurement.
{"formula": "CuBr2", "space_group": "C2/m", "property": "band gap and magnetic moments under pressure", "method": {"name": "r²SCAN+rVV10, from cells of slightly less and more volume with the shape and atoms relaxed, at 0 K", "program": "dft", "known_error": "In our tests of r²SCAN on nine mostly stiff crystals without moments, the gap's dE/d ln V was on average 1.0 eV from the measured one and its dE/dP 7 meV per GPa, though a soft crystal's error per GPa can be many times that, and those tests say nothing of a magnet's slopes."}, "notes": ["Its molecules, chains or layers are only weakly bound to one another, so the modulus, and any slope per GPa, is rough.", "The remaining notes are on the crystal's structure and ground state.", "Without a U, the gap in r²SCAN+rVV10 of a compound with moments on an open d shell can be several times too narrow.", "r²SCAN+rVV10 can choose the wrong magnetic order, or give one to a crystal that really has none."], "caution": "Some of these results are doubtful; see the notes after them.", "structure": {"cell": {"a": 7.095, "b": 3.475, "c": 6.984, "beta": 119.11}, "sites": [["Cu", "2a", 0, 0, 0], ["Br", "4i", 0.2694, 0, 0.7595]], "relaxed_in": "r²SCAN+rVV10", "starting_structure": "a measured one from the Crystallography Open Database"}, "values": {"gap_slope_with_pressure_meV_per_GPa": -82.6, "gap_slope_with_log_volume_eV": 1.35, "least_direct_gap_slope_with_log_volume_eV": 0.84, "log_moment_slope_with_log_volume": 0.18, "hydrostatic_bulk_modulus_GPa": 16.3}, "ground_state": {"method": "r²SCAN+rVV10", "program": "dft", "energy_above_hull_meV_per_atom": 0, "band_gap_eV": 0.67, "magnetic_order": "antiferromagnetic"}, "notes_on_the_results": {"notes": ["With 2% less and more volume (steps of 0.02 in ln V), and the shape and atoms relaxed, in the same magnetic order, the pressure changes by +0.35 and −0.30 GPa, which is a bulk modulus of 16.3 GPa. Each 1% of volume changes a by 0.46%, b by 0.05% and c by 0.57%, and the angles too.", "The r²SCAN+rVV10 gap changes by −27 meV when squeezed and by +26 meV when stretched, so dE/d ln V is 1.35 eV and dE/dP is −82.6 meV per GPa.", "The least direct gap changes by −17 meV when squeezed and by +16 meV when stretched, so its dE/d ln V is 0.84 eV and its dE/dP is −51.7 meV per GPa.", "The integral of the spin density's size, which is 0.31 μB per atom, changes by −0.37% when squeezed and by +0.33% when stretched, so d ln m/d ln V is 0.18.", "A slope of under 1 eV in the volume is within the method's error, so even its sign is unsure.", "The remaining notes are on the crystal's structure and ground state.", "Learned potentials relaxed some other structures of this formula and put them higher, and DFT didn't calculate them, so one may still be lower.", "A non-collinear magnetic order, of which none was calculated, is likely to be lower.", "In its magnetic order, a distortion strains the crystal by up to 0.2% and shifts atoms by up to 0.01 Å, which is averaged out in the structure that is given."]}, "run_times": {"this_property": ["r²SCAN+rVV10 relaxation in a fixed cell, 9 runs (12 atoms, 144 k-points, spin-polarised): from 14 s (1 step) to 40 s (4 steps) on 16 vCPUs (AMD EPYC), summing to 4.1 min.", "r²SCAN+rVV10 single point with band energies, 3 runs (12 atoms, 144 k-points, spin-polarised): from 15 s (bands at 86 k-points) to 32 s (bands at 98 k-points) on 16 vCPUs (AMD EPYC), summing to 67 s.", "Together these used 84 vCPU-minutes."]}}